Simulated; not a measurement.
{"formula": "ZnFeSiO4·H2O", "space_group": "Cc", "property": "effective masses", "method": {"name": "r²SCAN+U without spin–orbit coupling or phonons, as the bare bands' conductivity masses, averaged over each edge's carriers at 300 K", "program": "The DFT code and BoltzTraP2 26.3.1"}, "notes": ["A carrier's mass is the harmonic mean over directions.", "The distance to the next band is the least at one k-point, among the states within 0.1 eV of the edge.", "The moments are held in their order, which a real crystal may have lost at 300 K. Another order, even of nearly the same energy, can halve or double a heavy mass.", "Values are capped at 50 mₑ. A heavier mass is only rough, and the interpolation's noise can make it far too light.", "These masses can depend strongly on the U, and with the same U two codes differed by a quarter in one of our tests. Real carriers in such a crystal may hop as small polarons, which are left out.", "The remaining notes are on the crystal's structure and ground state.", "In our tests on oxides, the gap in r²SCAN with a U missed measured ones by 0.5 eV on average, and was about as often too wide as too narrow.", "r²SCAN+U can choose the wrong magnetic order, or give one to a crystal that really has none."], "caution": "Some of these results are doubtful; see the notes after them.", "values": {"electron_mass_mₑ": 0.43, "electron_masses_by_direction_mₑ": {"at 10° from [10−1]": 0.42, "across that direction": 0.44}, "electron_density_of_states_mass_mₑ": 0.43, "effective_density_of_conduction_states_at_300_K_per_cm3": 7e+18, "distance_to_the_next_conduction_band_of_its_spin_eV": 0.95, "hole_mass_mₑ": 21, "hole_masses_by_direction_mₑ": {"along c": 7.2, "along b": "over 50", "normal to the bc plane": "over 50"}, "hole_density_of_states_mass_mₑ": 15, "effective_density_of_valence_states_at_300_K_per_cm3": 1.4e+21, "distance_to_the_next_valence_band_of_its_spin_eV": 0.08}, "structure": {"cell": {"a": 5.001, "b": 15.533, "c": 5.168, "beta": 105.56}, "sites": [["Zn", "4a", 0, 0.2484, 0], ["Fe", "4a", 0.1633, 0.4373, 0.377], ["H", "4a", 0.2024, 0.0154, 0.1106], ["H", "4a", 0.3892, 0.0837, 0.3006], ["Si", "4a", 0.5, 0.363, 0.987], ["O", "4a", 0.3416, 0.1403, 0.5655], ["O", "4a", 0.3845, 0.3543, 0.6587], ["O", "4a", 0.3926, 0.0398, 0.1609], ["O", "4a", 0.3898, 0.279, 0.1195], ["O", "4a", 0.3967, 0.4522, 0.0912]], "relaxed_in": "r²SCAN+U (U = 2.5 eV on Fe)", "starting_structure": "a calculated one from the Open Quantum Materials Database"}, "ground_state": {"method": "r²SCAN+U", "program": "dft", "energy_above_hull_meV_per_atom": 17, "magnetic_order": "antiferromagnetic"}, "notes_on_the_results": {"notes": ["Holes: 7.17 mₑ along c, 860 along b and 2600 normal to the bc plane, with a harmonic mean of 21.3. Their density-of-states mass, with all bands and valleys, is 14.9 mₑ. At the edge's own wavevector, the next band of its spin lies 0.19 eV lower. Among the states within 0.1 eV of the edge, that vertical distance falls to about 0.08 eV.", "The magnetic cell is twice as large as the crystal's primitive cell. That folds the bands, so the next band can be the same one, brought from another wavevector."], "on_the_method": {"known_error": "We have no test on magnets or on bands as narrow as its holes', whose masses depend strongly on the functional and the U, and whose real carriers often hop as small polarons."}}, "run_times": {"this_property": ["r²SCAN+U single point with band energies, 5 runs (40 atoms, 120 k-points, spin-polarised): from 3.4 min (bands at 82 k-points) to 8.1 min (bands at 320 k-points) on 16 vCPUs (Intel Xeon), summing to 29 min.", "BoltzTraP2, band interpolation and Boltzmann transport (40 atoms, 6 bands, 507 irreducible k-points): 6 s on 4 vCPUs (AMD EPYC).", "Together these used 7.6 vCPU-hours."]}}